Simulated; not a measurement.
{"guest": "Pt", "face": "δ-Ni₂Si(100)", "about": "Pt in place of Ni, from the face inwards. That bears on whether it gathers at the face of a growing film of Ni2Si, or is buried in it. The face was cut from the crystal with a = 5.02, b = 3.71, c = 7.04 Å, with Ni outermost.", "method": "Plane-wave PAW DFT in VASP 6.6.1, with its usual datasets at 450 eV. rev-vdW-DF2 made the structures, from the proposals of the learned potential PET-MAD. RPBE, BEEF-vdW and r²SCAN+rVV10 are single points on those, with all lengths scaled to each one's own lattice. The face is an ideal one, in a small cell with no other defect, and energies are electronic unless they say otherwise. The slab is Ni40Si20, 11.9 Å thick with its lowest 24 atoms held, in a cell of 0.52 nm² by 25.6 Å. Its k-mesh is 3×3 for structures and 4×5 shifted for energies, which are extrapolated from a Gaussian smearing of 0.2 eV, and have a dipole correction. The slab's runs have no spin, and each state was tested for a magnet from one start in rev-vdW-DF2. As the clean slab relaxed, an atom moved by 0.44 Å from the ideal cut. Against rev-vdW-DF2's, lengths are +1.2% in RPBE, +0.7% in BEEF-vdW, -0.9% in r²SCAN+rVV10. The guest is counted from solid Pt, and the atom that it replaces from ferromagnetic solid Ni, which needn't be in equilibrium with this compound.", "search": "One Ni atom was replaced in each of 4 of its planes, which belong to 2 unlike sublattices. Energies are compared within each. At each site, PET-MAD relaxed 32 starts up to 1.5 Å off the site, and DFT the lowest one or two that stayed within 2.4 Å of it and left the other atoms on theirs. Any structure in which whole planes of the film had slid was set aside, even if lower, since these values are for the unfaulted film. The guest may be lower between the atoms, on top of the face, or where a neighbour has filled the site, none of which is sought here, and nor is any barrier.", "known_errors": ["Our check against measurements, mostly quoted ones, had only lone atoms in pure metals, with no halogen and only two on a lattice site. It added the interstitials' zero-point energies. For the deepest H's energy against the enthalpy of solution in the bulk, in 14 cases (H), rev-vdW-DF2 was off by a mean 0.11 eV (24% of their mean size), and by 21% in the changes between them, which met our mark. The first figure is 42% in RPBE, 52% in BEEF-vdW and 23% in r²SCAN+rVV10. For the face's state against the deepest, beside the enthalpy of segregation, in 15 cases (C, S, Si and H), rev-vdW-DF2 was off by a mean 0.29 eV (23% of their mean size), and by 56% in the changes between them, which missed our mark. The first figure is 25% in RPBE, 25% in BEEF-vdW and 30% in r²SCAN+rVV10. Those on a lattice site were off by 0.70 eV (50%) and 0.75 eV (79%), against measurements that we had marked beforehand as weak.", "In random samples, the differences between a case's states and tops moved by a mean 0.01 eV (1% of their mean size) and at most 0.10 eV, in 174 cases, with two more k-points each way in rev-vdW-DF2. Lone atoms' formation energies then moved by a mean 0.01 eV (1% of their mean size) and at most 0.14 eV, in 171 cases. The Bader charges' grid wasn't tested.", "Our DFT code, a second code with its own datasets, differed on the energies between states and tops by a mean 0.02 eV (1% of their mean size) and at most 0.14 eV, in 122 cases, and in r²SCAN+rVV10 by a mean 0.02 eV (1% of their mean size) and at most 0.15 eV, in 122 cases. It didn't repeat the formation energies.", "On lattice sites, a larger slab moved those differences in rev-vdW-DF2 by a mean 0.11 eV (13% of their mean size) and at most 0.53 eV, in 18 cases, and the formation energies by a mean 0.09 eV (5% of their mean size) and at most 0.59 eV, in 20 cases.", "Between the atoms, a larger slab moved those differences in rev-vdW-DF2 by a mean 0.08 eV (4% of their mean size) and at most 0.37 eV, in 9 cases, and the formation energies by a mean 0.05 eV (4% of their mean size) and at most 0.20 eV, in 9 cases.", "With three times the starts, on the same potential, 1 of 119 states and 1 of 15 tops were new or over 0.05 eV lower."], "sites": [{"site_under_the_outermost_atoms_Å": 0.0, "sublattice": "A", "the_guest_lies": "in the site", "formation_energy_eV": {"rev-vdW-DF2": -0.29, "RPBE": -0.43, "BEEF-vdW": -0.36, "r²SCAN+rVV10": -0.42, "range": "0.14 eV, 37% of their mean size", "signs": "agree"}, "energy_over_that_at_4.4_Å_eV": {"rev-vdW-DF2": -0.3, "RPBE": -0.37, "BEEF-vdW": -0.39, "r²SCAN+rVV10": -0.43, "range": "0.13 eV, 35% of their mean size", "signs": "agree"}, "in_rev-vdW-DF2": {"move_off_the_site_Å": 0.2, "height_over_the_clean_face's_outermost_atoms_Å": 0.19, "nearest_neighbours_Å": {"Si": [2.37, 2.39, 2.39], "Ni": [2.6, 2.6, 2.67, 2.71]}, "bader_charge_e": -0.97, "largest_move_of_a_film_atom_Å": 0.06, "it_and_its_neighbours_Å": "Pt 0.00 0.00 0.19; Si -1.96 -1.04 -0.64; Si 0.25 2.25 -0.55; Si 2.00 -1.06 -0.55; Ni -1.73 1.21 -1.32; Ni 0.02 -2.11 -1.32; Ni 0.62 0.33 -2.39; Ni 2.27 1.20 -0.68"}}, {"site_under_the_outermost_atoms_Å": 0.7, "sublattice": "B", "the_guest_lies": "in the site", "formation_energy_eV": {"rev-vdW-DF2": -0.38, "RPBE": -0.52, "BEEF-vdW": -0.39, "r²SCAN+rVV10": -0.5, "range": "0.14 eV, 31% of their mean size", "signs": "agree"}, "energy_over_that_at_3.8_Å_eV": {"rev-vdW-DF2": -0.43, "RPBE": -0.48, "BEEF-vdW": -0.46, "r²SCAN+rVV10": -0.55, "range": "0.12 eV, 25% of their mean size", "signs": "agree"}, "in_rev-vdW-DF2": {"move_off_the_site_Å": 0.2, "height_over_the_clean_face's_outermost_atoms_Å": -0.47, "nearest_neighbours_Å": {"Si": [2.34, 2.34, 2.36, 2.62], "Ni": [2.62, 2.62, 2.68, 2.69]}, "bader_charge_e": -1.26, "largest_move_of_a_film_atom_Å": 0.21, "it_and_its_neighbours_Å": "Pt 0.00 0.00 -0.47; Si -0.33 -2.32 -0.42; Si -2.10 1.04 -0.41; Si 2.08 1.10 -0.63; Ni 0.12 2.19 -1.90; Ni 1.87 -1.14 -1.89; Si 0.32 0.17 -3.07; Ni -2.32 -1.23 0.07; Ni -1.68 -0.89 -2.37"}}, {"site_under_the_outermost_atoms_Å": 3.8, "sublattice": "B", "the_guest_lies": "in the site", "formation_energy_eV": {"rev-vdW-DF2": 0.06, "RPBE": -0.03, "BEEF-vdW": 0.07, "r²SCAN+rVV10": 0.05, "range": "0.10 eV, of values near zero", "signs": "too near zero to tell"}, "in_rev-vdW-DF2": {"move_off_the_site_Å": 0.06, "height_over_the_clean_face's_outermost_atoms_Å": -3.71, "nearest_neighbours_Å": {"Si": [2.37, 2.39, 2.39, 2.41], "Ni": [2.64, 2.64, 2.67, 2.67, 2.69, 2.74, 2.78, 2.78]}, "bader_charge_e": -1.3, "largest_move_of_a_film_atom_Å": 0.17, "it_and_its_neighbours_Å": "Pt 0.00 0.00 -3.71; Si -2.09 -1.10 -3.46; Si 1.98 -1.14 -3.01; Si 0.18 2.27 -3.01; Si -0.32 -0.17 -6.09; Ni -1.85 1.24 -2.29; Ni -0.02 -2.22 -2.29; Ni 1.65 -1.25 -5.40; Ni -0.10 2.07 -5.40; Ni 2.30 1.22 -4.39; Ni 1.73 0.91 -1.79; Ni -0.64 -2.47 -4.82; Ni -2.40 0.87 -4.82"}}, {"site_under_the_outermost_atoms_Å": 4.4, "sublattice": "A", "the_guest_lies": "in the site", "formation_energy_eV": {"rev-vdW-DF2": 0.01, "RPBE": -0.06, "BEEF-vdW": 0.03, "r²SCAN+rVV10": 0.01, "range": "0.09 eV, of values near zero", "signs": "too near zero to tell"}, "in_rev-vdW-DF2": {"move_off_the_site_Å": 0.08, "height_over_the_clean_face's_outermost_atoms_Å": -4.34, "nearest_neighbours_Å": {"Si": [2.42, 2.42, 2.49, 2.7, 2.7], "Ni": [2.61, 2.61, 2.66, 2.68, 2.69, 2.72, 2.73, 2.73]}, "bader_charge_e": -0.95, "largest_move_of_a_film_atom_Å": 0.22, "it_and_its_neighbours_Å": "Pt 0.00 0.00 -4.34; Si 1.39 -1.42 -5.72; Si -0.39 1.95 -5.72; Si 2.00 1.06 -3.31; Ni 1.70 -1.23 -2.80; Ni -0.06 2.10 -2.80; Ni -2.28 -1.20 -3.70; Ni -0.67 -0.36 -6.91; Ni 1.60 0.85 -6.32; Si -0.35 -2.31 -2.98; Si -2.11 1.01 -2.98; Ni -0.62 -0.33 -1.71; Ni -0.65 -2.46 -5.35; Ni -2.39 0.85 -5.35"}}], "doubts": ["Some of these results are doubtful; see the notes after them."], "notes_on_the_results": {"doubts": ["The clean slab may be a magnet, as its test with spin gave no usable energy.", "The state at 0.0 Å may be a magnet, as its test with spin gave no usable energy."]}, "run_times": ["rev-vdW-DF2 single points on a crystal at several volumes in VASP, 3 runs (1 to 12 atoms): 353 to 1,033 s each on 16 vCPUs (AMD EPYC, Intel Xeon).", "RPBE single points on a crystal at several volumes in VASP, 3 runs (1 to 12 atoms): 21 to 621 s each on 16 vCPUs (AMD EPYC).", "BEEF-vdW single points on a crystal at several volumes in VASP, 3 runs (1 to 12 atoms): 380 to 1,097 s each on 16 vCPUs (AMD EPYC).", "r²SCAN+rVV10 single points on a crystal at several volumes in VASP, 3 runs (1 to 12 atoms): 106 to 1,146 s each on 16 vCPUs (AMD EPYC).", "a search with the learned potential PET-MAD, 5 runs (60 atoms): 44 to 82 s each on 16 vCPUs (AMD EPYC, Intel Xeon).", "rev-vdW-DF2 relaxation of a slab in VASP, with the learned potential PET-MAD choosing the steps, 6 runs (60 atoms): 646 to 1,276 s each on 16 vCPUs (AMD EPYC, Intel Xeon).", "rev-vdW-DF2 single point on a slab in VASP, with Bader's charges by critic2, 5 runs (60 atoms): 460 to 852 s each on 16 vCPUs (AMD EPYC, Intel Xeon).", "RPBE, BEEF-vdW and r²SCAN+rVV10 single points on a slab in VASP, 5 runs (60 atoms): 2,992 to 4,713 s each on 16 vCPUs (AMD EPYC).", "rev-vdW-DF2 test for spin in VASP, 5 runs (60 atoms): 5,224 to 8,696 s each on 16 vCPUs (AMD EPYC)."]}